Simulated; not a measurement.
{"step": "Ti(CH3CH(CH2)CH3)I3* → TiI3* + CH3CH(CH2)CH3*", "abbreviations": {"CH3CH(CH2)CH3": "isobutyl, C4H9"}, "face": "γ-TiAl(110)", "about": "Part of a network of reactions for the thermal atomic layer deposition of TiAl on itself. The slab was cut from the crystal at rev-vdW-DF2's lattice (a = 2.808, c = 4.064 Å), and is 8.4 Å thick, with its lowest 57% of atoms held and Al outermost. Its indices are those of the usual four-atom cell, whose a is √2 times that one. In rev-vdW-DF2 it had the lowest surface energy, by only 1 to 3%, of 8 endings of 5 low-index faces that aren't polar, each in its smallest cell, at chemical potentials midway between those of the film's equilibria with its two neighbouring solids. In rev-vdW-DF2's tests of this slab with Cl, CO and an adatom, a finer k-mesh than the energies' moved an energy of adsorption by up to 0.02 eV (1.3%), a wider cell (where the site was the same) by 0.02 eV (1.4%), and more held layers by 0.09 eV (6.0%), where the percentages are of those energies' mean size. The film is taken to be this form of the crystal, though it may grow in another, or be amorphous. The clean slab has no moment in rev-vdW-DF2, but r²SCAN+rVV10 has a magnetic state that is 5 meV an atom lower, which isn't used.", "method": "Plane-wave PAW DFT in our DFT code. rev-vdW-DF2 made the structures and vibrations, from starts that learned potentials proposed, and r²SCAN+rVV10, optB88-vdW and RPBE are single points on those structures. optB88-vdW is close kin to rev-vdW-DF2, so their agreement shows little, and RPBE has no dispersion, so it binds large fragments too weakly. A star marks what is adsorbed. Each fragment is alone in its cell on a clean face, where a film that grows is crowded and rough. Energies are electronic, with no zero-point energy unless they say so. The slab is Al48Ti36, with its lowest 48 atoms held, in a cell of 1.37 nm² by 27.5 Å, with a dipole correction. Its k-mesh is 2×2 shifted for structures and 3×3 for energies, which are extrapolated from a Gaussian smearing of 0.2 eV. Each energy had a search for lower electronic states. rev-vdW-DF2's also tested for a magnet, and the other methods have spin only where it found one. Wavenumbers are with the slab held still, so by the reduced mass the stretch of a bond to one of its atoms is too low, by up to about half where that atom is much the lighter. Reactants and products are each at their lowest found, and apart, from runs that aren't among those timed here. Atoms count as bonded within 1.22 times the sum of their covalent radii plus 0.1 Å, and hollows of different stacking aren't told apart.", "search": "The learned potential PET-MAD began 18 scans and 40 guesses with the bonds half made, and refined the lowest, which it also tried at 24 other places. Another learned potential climbed from 32 copies of the lowest tops. DFT tried 4 of the lowest paths, and a lower one may exist. Moves between sites and conformers are taken to be faster than the step. One calculator jumped between all these structures, which is the likely cause of any warning on its trajectory's energy.", "known_errors": ["Against 15 barriers of small molecules on Ru, Rh, Ir and NiAl, derived from measurements (three are those of functionals that match molecular beams, one of them RPBE), the mean absolute error was 0.41 eV (46% of the mean size) in rev-vdW-DF2, 0.50 (55%) in r²SCAN+rVV10, 0.35 (39%) in optB88-vdW and 0.16 (18%) in RPBE. On average rev-vdW-DF2 put the 7 from the gas 0.56 eV (77%) too low, the 5 splittings on the surface 0.29 eV (31%) too low and the 3 recombinations 0.28 eV (22%) too high. In rev-vdW-DF2, 29 differences between them of over 0.2 eV (0.87 on average) were 58% off, and 86% had the right sign. So rev-vdW-DF2 missed our pass mark (0.2 eV and 25%, with differences under 50% off and 85% right in sign). RPBE met it. Trends between faces are barely tested. No measured case had a halogen, a precursor or a large ligand, or was on Mo or a silicide.", "In all 26 whole reactions that were checked against tabulated enthalpies (of metal halides, carbonyls and RuO₄), all four methods put the way from the gaseous precursor to the film too far uphill, by a mean 1.6 to 1.9 eV a molecule (47% to 57% of the mean size). Their spread doesn't show this error, and how it's shared among the steps is unknown.", "A random 162 steps were searched again on PET-MAD alone, about three times as hard and from another seed. In rev-vdW-DF2 its top was over 0.1 eV lower (about 14% of a typical barrier) in 24, and that much higher in 11. Only 10 of the lower ones were converged saddles that lead to the products, and those were at most 0.5 eV lower.", "As a test of the program alone, VASP made r²SCAN+rVV10 single points on the same structures for 1099 steps of smaller fragments without spin. Its barriers differed from our DFT code's by a mean 0.004 eV (0.6% of their mean size), and by at most 0.03."], "outcome": "The top is a saddle that was converged on DFT's forces, with a negative curvature along its mode. DFT relaxations from its two sides gave the structures before and after it. Those could stop at 0.05 eV/Å, so either may be a shelf and no true minimum.", "top_above_the_reactants_eV": {"rev-vdW-DF2": 0.36, "r²SCAN+rVV10": 0.39, "optB88-vdW": 0.34, "RPBE": 0.27, "range": "0.12 eV, 35% of their mean size (0.05 eV without RPBE)"}, "reaction_energy_eV": {"rev-vdW-DF2": 0.04, "r²SCAN+rVV10": 0.1, "optB88-vdW": 0.02, "RPBE": -0.33, "range": "0.43 eV, 351% of their mean size (0.08 eV without RPBE)", "signs": "differ, but only by RPBE's"}, "rates": {"about": "By transition-state theory, at kT/h over the highest in free energy of the top and the two sides, with no tunnelling, diffusion or count of equivalent paths. Where two fragments meet, a constant is per site, and is to be multiplied by both coverages. The adsorbate's atoms vibrate harmonically on a rigid slab, with imaginary modes and those under 50 cm⁻¹ raised to that, which understates the entropy of what is loosely bound.", "°C": [200, 300, 400], "forward": {"rev-vdW-DF2_zero_point_change_to_the_top_eV": -0.01, "rev-vdW-DF2_prefactor_over_the_top_at_300_°C_per_s": "5.3e+12", "log10_rate_constant_per_s": {"rev-vdW-DF2": [8.9, 9.6, 10.1], "r²SCAN+rVV10": [8.6, 9.3, 9.8], "optB88-vdW": [9.1, 9.8, 10.2], "RPBE": [9.9, 10.4, 10.8], "range": [1.3, 1.1, 1.0], "range_without_RPBE": [0.5, 0.5, 0.4]}}, "backward": {"rev-vdW-DF2_zero_point_change_to_the_top_eV": 0.02, "rev-vdW-DF2_prefactor_over_the_top_at_300_°C_per_s": "3.3e+11", "log10_rate_constant_per_s": {"rev-vdW-DF2": [7.9, 8.5, 9.0], "r²SCAN+rVV10": [8.2, 8.8, 9.2], "optB88-vdW": [8.0, 8.6, 9.0], "RPBE": [5.0, 6.1, 6.9], "range": [3.2, 2.7, 2.3], "range_without_RPBE": [0.3, 0.3, 0.2]}}}, "in_rev-vdW-DF2": {"apart": {"Ti(CH3CH(CH2)CH3)I3*": "Ti to 4 Al and 1 Ti; C to 1 Al; I to 1 Al (×3)", "TiI3*": "Ti to 4 Al and 1 Ti; I to 1 Al (×3)", "CH3CH(CH2)CH3*": "C to 1 Al"}, "along_the_path": {"before": {"eV_against_the_top_on_the_structures_mesh": -0.06, "parting_Ti1–C2_Å": 2.46, "bonded": "Ti to 4 Al and 1 Ti; C to 1 Al; I to 1 Al (×3)"}, "top": {"eV_against_the_top_on_the_structures_mesh": 0.0, "parting_Ti1–C2_Å": 3.1, "bonded": "Ti to 4 Al and 1 Ti; C to 1 Al; I to 1 Al (×3)"}, "after": {"eV_against_the_top_on_the_structures_mesh": -0.06, "parting_Ti1–C2_Å": 3.8, "bonded": "Ti to 4 Al and 1 Ti; C to 1 Al; I to 1 Al (×3)"}}, "at_the_top": {"bonds_to_the_slab_Å": {"Ti1–Ti(s)": [2.72], "Ti1–Al(s)": [2.83, 2.92, 2.96, 2.99], "C2–Al(s)": [2.1], "I15–Al(s)": [2.81], "I16–Al(s)": [2.7], "I17–Al(s)": [2.8]}, "own_bonds_Å": {"C2–C5": 1.53, "C5–C7": 1.53, "C5–C11": 1.53, "Ti1–I15": 2.79, "Ti1–I16": 2.94, "Ti1–I17": 2.8}, "bader_charge_e": -1.53, "bader_charges_e": {"Ti1": 1.0, "C2": -0.66, "C5": 0.09, "C7": 0.02, "C11": 0.01, "I15": -0.6, "I16": -0.65, "I17": -0.6}, "work_function_eV": {"clean": 4.29, "with_it": 4.45}, "d_band_centre_of_the_bonded_atoms_when_clean_eV": 1.13, "largest_move_of_a_slab_atom_Å": 0.29, "wavenumbers_cm-1": "55i 23 30 35 39 66 72 78 86 90 99 106 116 140 176 199 211 225 247 289 376 401 494 603 810 897 930 939 983 1039 1132 1146 1186 1285 1299 1340 1357 1374 1428 1434 1444 1451 2830 2890 2907 2926 2962 2984 2988 2993 3005", "structure_Å": "Ti1 0.00 0.00 1.57; C2 2.64 -1.46 2.29; H3 3.47 -2.12 1.94; H4 3.11 -0.49 2.48; C5 2.10 -2.08 3.58; H6 1.16 -1.58 3.89; C7 3.12 -1.85 4.71; H8 2.76 -2.29 5.66; H9 4.08 -2.31 4.46; H10 3.29 -0.78 4.88; C11 1.82 -3.57 3.42; H12 1.42 -4.02 4.34; H13 2.76 -4.11 3.17; H14 1.10 -3.77 2.61; I15 -1.48 -2.09 2.69; I16 -2.10 1.65 2.80; I17 1.66 1.88 2.81; Ti(s) -0.01 0.00 -1.16; Al(s) 2.06 -1.44 0.27; Al(s) -2.17 -1.39 0.05; Al(s) 2.07 1.42 0.08; Al(s) -2.18 1.38 0.11"}}, "run_times": ["a search for a fragment's poses with the learned potential PET-MAD (101 atoms): 729 s on 16 vCPUs (AMD EPYC).", "a search for a step's saddles with the learned potential PET-MAD (101 atoms): 1,418 s on 16 vCPUs (Intel Xeon).", "rev-vdW-DF2 search for a saddle and its ends in our DFT code, with the learned potential PET-MAD choosing the steps, 2 runs (101 atoms): 794 to 862 s each on 16 vCPUs (AMD EPYC, Intel Xeon).", "rev-vdW-DF2 relaxation of a slab in our DFT code (84 atoms): 24 s on 16 vCPUs (AMD EPYC).", "rev-vdW-DF2 single point on a slab in our DFT code, with a search for lower electronic states, 3 runs (84 to 101 atoms): 22 to 732 s each on 16 vCPUs (AMD EPYC, Intel Xeon).", "r²SCAN+rVV10 single point on a slab in our DFT code, with a search for lower electronic states, 2 runs (84 to 101 atoms): 122 to 260 s each on 16 vCPUs (AMD EPYC, Intel Xeon).", "optB88-vdW single point on a slab in our DFT code, with a search for lower electronic states, 2 runs (84 to 101 atoms): 37 to 106 s each on 16 vCPUs (AMD EPYC, Intel Xeon).", "RPBE single point on a slab in our DFT code, with a search for lower electronic states, 2 runs (84 to 101 atoms): 27 to 46 s each on 16 vCPUs (AMD EPYC).", "searches for saddles and their ends with a learned potential, and not DFT (101 atoms): 27 s on one shared H100.", "rev-vdW-DF2 force constants of an adsorbate by finite differences in our DFT code, 3 runs (101 atoms): 416 to 1,623 s each on 16 vCPUs (AMD EPYC, Intel Xeon)."]}